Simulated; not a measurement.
{"formula": "CuSO4", "space_group": "Pnma", "property": "relaxed structure and ground state", "method": {"name": "BEEF-vdW", "program": "VASP 6.6.1", "in_general": "The crystal is relaxed with density functional theory in VASP, a plane-wave PAW code, using BEEF-vdW, a nonlocal van der Waals functional that was trained on molecules, solids and surfaces, with spin. DFT starts from a learned potential's guess (PET-MAD or PET-OMat) where that lies near the starting structure, and from the starting structure too where the guess goes far. A few collinear magnetic orders are tried wherever a moment survives, and the relaxation keeps the starting symmetry unless such an order lowers it. All this is at 0 K, for perfectly ordered crystals, without zero-point energy, spin–orbit coupling or a Hubbard U. VASP gives the energies, forces and stresses, and our own optimiser moves the atoms and the cell, with the stress corrected for the finite cutoff."}, "caution": "Some of these results are doubtful; see the notes after them.", "values": {"volume_Å3_per_atom": 12.25, "density_g_per_cm3": 3.61, "formation_energy_eV_per_atom": -1.006, "band_gap_eV": 0.5, "least_direct_gap_eV": 0.61, "magnetic_order": "antiferromagnetic", "net_spin_moment_μB_per_formula_unit": 0.0, "largest_atomic_spin_moment_μB": 0.58}, "structure": {"cell": {"a": 8.514, "b": 6.864, "c": 5.032}, "sites": [["Cu", "4a", 0, 0, 0], ["S", "4c", 0.1844, 0.25, 0.4376], ["O", "4c", 0.1299, 0.25, 0.712], ["O", "4c", 0.3663, 0.25, 0.4282], ["O", "8d", 0.137, 0.0687, 0.298]], "relaxed_in": "BEEF-vdW", "starting_structure": "a measured one from the Crystallography Open Database", "before_relaxation": {"space_group": "Pnma", "cell": {"a": 8.409, "b": 6.709, "c": 4.833}, "sites": [["Cu", "4a", 0, 0, 0], ["S", "4c", 0.1836, 0.25, 0.4498], ["O", "4c", 0.1293, 0.25, 0.7353], ["O", "4c", 0.3646, 0.25, 0.4385], ["O", "8d", 0.1328, 0.0674, 0.3083]]}}, "measured": ["Measured at an unlisted temperature: a = 8.409 Å, b = 6.709 Å and c = 4.833 Å (Wildner and Giester, Mineralogy and Petrology, 1988; COD 9009830). The relaxed volume is 7.8% larger. In the measured cell, the relaxed fractional coordinates put every atom within 0.12 Å of its measured place."], "notes_on_the_results": {"notes": ["Relaxed CuSO₄: space group Pnma, 24 atoms in the primitive cell, 12.25 Å³ per atom, 3.61 g/cm³", "Neighbours: Cu has 6 O (2 at 1.96, 2 at 2.09 and 2 at 2.50 Å) [CuO₆ octahedron, uneven bonds, angles 77 to 103°]. S has 4 O (1 at 1.46, 2 at 1.48 and 1 at 1.55 Å). O1 has 1 S at 1.46 Å and 2 Cu at 2.50 Å. O2 has 1 S at 1.55 Å and 2 Cu at 2.09 Å. O3 has 1 S at 1.48 Å and 1 Cu at 1.96 Å (S–O–Cu 137°). The shortest Cu–Cu distance is 3.43 Å.", "Formation energy: −1.006 eV per atom, from fcc Cu (space group Fm-3m), orthorhombic S₈ (space group Fddd) and O₂ molecules.", "Magnetism: antiferromagnetic, with no net moment. Spins are opposed in all of the Cu–Cu pairs at 3.43 Å and in none at 4.94 Å. The spins form alternating (010) layers, 3.4 Å apart. The moments within atomic spheres, whose radii are about 0.4 of each atom's shortest bond and so grow with it, are Cu ±0.58 μB.", "This is the lowest state found from 13 collinear starts. On the structure relaxed from parallel spins, rougher runs with fewer k-points give the states these energies in meV per Cu, by the share of Cu–Cu pairs that are opposed: all at 3.42 Å, half at 4.96 Å and all at 4.99 Å, −27; this order (all at 3.42 Å, none at 4.96 Å and none at 4.99 Å), −26; all at 3.42 Å, half at 4.96 Å and none at 4.99 Å, −24; all at 3.42 Å, all at 4.96 Å and none at 4.99 Å, −21; parallel, 0. With each relaxed and with the full k-points, this state lies 30 meV per Cu below parallel spins. The order that is lowest in the list has no final run to set against this one, so the pattern of the opposed spins is in doubt. The list leaves out further states, from −18.5 up. In the list, the state at 0 is a metal.", "Band gap (BEEF-vdW): 0.50 eV, indirect, from a point near k = (0.07, 0.07, 0.46) to the zone-boundary point k = (0, 0.5, 0). The least direct gap is 0.61 eV, at a point near k = (0.23, 0.23, 0.02). Here k is in the reciprocal axes of the conventional cell."], "on_the_method": {"caveats": ["The order that is lowest in the list has no final run to set against this one, so the pattern of the opposed spins is in doubt."]}}, "run_times": {"this_calculation": ["VASP, BEEF-vdW single point, 21 runs: from 57 s (24 atoms, 54 k-points, spin-polarised, light settings) to 11 min (48 atoms, 30 k-points, spin-polarised, light settings) on 32 vCPUs, summing to 82 min.", "The learned potential PET-OMat, finite-difference Hessian to precondition DFT's relaxation, 2 runs (24 atoms): 7 to 10 s each on 4 vCPUs (AMD EPYC).", "VASP, BEEF-vdW relaxation, 2 runs (24 atoms, spin-polarised): 9.1 min (36 k-points, 4 steps) and 20 min (72 k-points, 6 steps) on 32 vCPUs (AMD EPYC).", "VASP, BEEF-vdW single point with band energies (24 atoms, 72 k-points, bands at 224 k-points, spin-polarised): 14 min on 32 vCPUs (AMD EPYC).", "Together these used 67 vCPU-hours."]}}